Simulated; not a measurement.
{"formula": "KPu2Br8", "space_group": "P-1", "property": "orbital make-up of the electronic states", "method": {"name": "r²SCAN+U (U = 1 eV on Pu), with Löwdin's projections of the states", "program": "dft", "known_error": "We haven't tested it with a U on an f shell, and without a U another choice of orbitals often changes a share by 10 to 60% of itself, and typically moves a centre by 0.1 eV, or by 0.3 for an early metal's d and 0.7 for a metal's p."}, "notes": ["The DFT code projects the states on free atoms' orbitals, made orthogonal by Löwdin's method, and our own script averages over energy, so counts and shares are approximate.", "A shell's centre is the mean energy of the middle 80% of its filled states, over all its element's atoms, and its marks are the means around their 10% and 90% points. Its count includes its share of the bonds, so a formally empty shell has one too.", "Energies are from the Fermi level, and states are counted down to −12 eV, or −17 for K 3p, Pu 6d and Br 4p. A shell may have gaps between its marks, so its centre is a mean and needn't be a level. Weight in a distant band can pull a mark far out, and the centre too.", "The U lowers the filled states of the shell that it acts on and raises the empty ones, so these figures depend on its size.", "In reality the 5f states of Pu are much changed by spin–orbit coupling and by correlation, which are left out, so their figures are only a rough guide.", "Densities of states are of both spins, and are converged to about 5%, except beside narrow peaks and in dips. Those at the Fermi level are averaged over about 0.1 eV, so beside a steep edge they take in its tail.", "The empty d shell of K isn't projected on, though those of Ca, Sr and Ba are. So the other atoms' figures take in part of that weight, and can read up to about a fifth higher than they would beside one of those three.", "The rest of the states lies in shells that aren't named, such as most elements' outer s, or in no orbital, as between the atoms. Most metals' empty p shells aren't projected on, so their neighbours' counts and shares take in part of that weight.", "The d shell of Pu is wide enough to take in part of the neighbours' states, so its weight in the filled states and at the Fermi level can be too high.", "These states are calculated without spin–orbit coupling, which would split Br 4p.", "The remaining notes are on the crystal's structure and ground state.", "The ground state's two gaps alone don't show whether spin–orbit coupling has inverted the bands.", "r²SCAN+U can choose the wrong magnetic order, or give one to a crystal that really has none."], "caution": "The crystal's structure or ground state is in some doubt; see the notes after the results.", "values": {"filled_shells": {"K 3p": {"electrons_per_atom": 6.0, "centre_eV": -13.02, "lower_mark_eV": -13.1, "upper_mark_eV": -12.9}, "Pu 6d": {"electrons_per_atom": 2.1, "centre_eV": null, "lower_mark_eV": null, "upper_mark_eV": -1.6}, "Pu 5f": {"electrons_per_atom": 5.0, "centre_eV": -1.91, "lower_mark_eV": -2.8, "upper_mark_eV": -0.6}, "Br 4p": {"electrons_per_atom": 5.3, "centre_eV": -2.08, "lower_mark_eV": -3.4, "upper_mark_eV": -1.0}}, "states_at_the_fermi_level_per_eV_per_atom": 0.51, "mean_states_per_eV_per_atom_in_ranges_from_the_fermi_level": {"−1.5 to 0 eV": 1.02, "−0.3 to 0 eV": 0.3, "0 to 0.3 eV": 0.31, "0 to 1.5 eV": 0.3}, "shares_at_the_fermi_level_percent": {"Pu 5f": 83, "Br 4p": 15, "Pu 6d": 1, "the rest": 1}, "states_at_the_fermi_level_per_eV_per_atom_of_its_element": {"Pu 6d": 0.017, "Pu 5f": 2.35, "Br 4p": 0.11}}, "structure": {"cell": {"a": 7.027, "b": 7.257, "c": 8.416, "alpha": 75.87, "beta": 82.89, "gamma": 77.62}, "sites": [["K", "1a", 0, 0, 0], ["Pu", "2i", 0.3101, 0.3207, 0.4374], ["Br", "2i", 0.0711, 0.7162, 0.3854], ["Br", "2i", 0.1605, 0.3005, 0.1596], ["Br", "2i", 0.3568, 0.9457, 0.6816], ["Br", "2i", 0.4172, 0.4263, 0.72]], "relaxed_in": "r²SCAN+U (U = 1 eV on Pu)", "starting_structure": "a calculated one from the Alexandria database"}, "ground_state": {"method": "r²SCAN+U", "program": "dft", "energy_above_hull_meV_per_atom": 32, "magnetic_order": "ferromagnetic", "kind_of_order_is_decided_in_this_method": false}, "notes_on_the_results": {"notes": ["Part of Pu 6d lies far down, among the s bands, which pull its lower mark down to −14.3 eV, and can pull its centre too, which comes out at −4.81 eV, so neither is given as a value.", "Within 1.5 eV of the Fermi level the density of states, per eV and atom and averaged over about 0.1 eV, is highest (2.17) at −1.10 eV. Within 1.5 eV of the Fermi level it is lowest (0.000) at the upper end of that range.", "The remaining notes are on the crystal's structure and ground state.", "The crystal's relaxation moved far from the starting structure.", "The crystal's relaxation began in space group C2/m with 11 atoms in the primitive cell, and didn't keep that symmetry.", "The ground state's moments on plutonium are the spins alone, without the orbital moments that spin–orbit coupling brings. The real moments on plutonium, and their order, may be quite different, or they may vanish.", "The magnetic order is undecided, since the lowest states are too close to rank with confidence.", "The electrons with a U may settle in several states, and this is the lowest that a search found in this cell. An order of f orbitals can distort a crystal far more here than it really does.", "The ground state's Fermi level lies about 0.1 eV above a gap of about 0.5 eV, with 1 electron between them for every 11 atoms, and about 0.2 eV below a gap of about 0.6 eV, with 1 hole between them for every 11 atoms.", "The crystal comes out as a metal with its U, which suits insulators: a U favours moments, and an order of charges or orbitals that would open a gap can be missed."]}, "run_times": {"this_property": ["r²SCAN+U single point with density of states (11 atoms, 5×5×5 k-mesh, 800-point k-mesh for the density of states, spin-polarised): 3.3 min on 16 vCPUs (Intel Xeon)."]}}